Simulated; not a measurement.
{"formula": "BaCeMoN4", "space_group": "P2_1/m", "property": "refractive index and optical absorption", "method": {"name": "r²SCAN by independent particles, moved to HSE06's gap, without excitons, local fields, phonons or spin–orbit coupling", "program": "dft", "known_error": "In our tests on 54 crystals with direct gaps over 1.2 eV, it missed the refractive index measured below the gap by 3% on average, while Abbe numbers were about a quarter too high, and absorption near the edge was often only half the measured."}, "notes": ["r²SCAN misplaces the f levels of Ce, so the transitions from or to them are unreliable.", "The onsets share the error of HSE06's gap. In our three tests on gaps that end in an empty f level, HSE06 without spin–orbit coupling lay 0 to 1.1 eV above the measured optical gap.", "Coordinates of k are in the reciprocal axes of the conventional cell.", "The remaining notes are on the crystal's structure and ground state.", "The gap in r²SCAN is typically 20 to 30% too narrow, by our tests."], "caution": "Some of these results are doubtful; see the notes after them.", "values": {"refractive_index_at_long_wavelengths": 2.6, "electronic_permittivity": 6.74, "refractive_index_at_589_nm": 2.98, "refractive_index_at_589_nm_by_polarisation": {"perpendicular to the ab plane": 2.65, "along b": 3.03, "along a": 3.22}, "birefringence_at_long_wavelengths": 0.317, "birefringence_at_589_nm": 0.575, "abbe_number": null, "onset_of_direct_absorption_at_1_per_μm_eV": 2.29, "onset_above_band_gap_eV": 0.02, "onset_of_direct_absorption_at_10_per_μm_eV": 2.52, "direct_absorption_at_589_nm_per_μm": 0, "efficiency_of_an_ideal_solar_cell_0.5_μm_thick_by_direct_absorption_percent": 16.3}, "structure": {"cell": {"a": 6.076, "b": 5.956, "c": 7.424, "beta": 107.63}, "sites": [["Ba", "2e", 0.2121, 0.25, 0.4294], ["Ce", "2e", 0.2952, 0.25, 0.9544], ["Mo", "2e", 0.7552, 0.25, 0.8327], ["N", "2e", 0.9514, 0.25, 0.684], ["N", "2e", 0.9612, 0.25, 0.0654], ["N", "4f", 0.4494, 0.5087, 0.1919]], "relaxed_in": "r²SCAN", "starting_structure": "a calculated one from the Alexandria database"}, "ground_state": {"method": "r²SCAN", "program": "dft", "energy_above_hull_meV_per_atom": 39, "magnetic_order": "none"}, "notes_on_the_results": {"notes": ["Every transition is moved up by 0.97 eV, which makes the least direct gap 2.28 eV, as in HSE06. That is also its band gap, to within 0.02 eV.", "The transition across r²SCAN's least direct gap, at the zone-boundary point k = (0.5, 0, 0), is weak: its Kane energy 2|p|²/m is 0.11 eV, as a mean over polarisations. The first transition at that point whose mean Kane energy is 1 eV or more lies 2.26 eV higher.", "Some polarisation reaches 1 per μm at 2.28 eV, and at 2.61 eV all of them do, a spread of 0.33 eV. The first polarisation lies along b and the last perpendicular to the ab plane, 90° apart.", "Up to 9 eV, the mean ε₂, smoothed by 0.1 eV, has peaks of 7.1 at 2.9 eV, 6.9 at 6.5 eV and 6.5 at 7.9 eV.", "The mean index rises by 0.6453 from 656 to 486 nm, for an Abbe number of 3.1, which doesn't count, since the crystal absorbs at or near those wavelengths.", "Sunlight (AM1.5G) offers 9.5 mA/cm² above the band gap of 2.27 eV, of which a film 500 nm thick on a mirror, with no reflection at its front, absorbs 9.0. With only the radiative loss of a perfect absorber with that gap, a film's efficiency would be 16.3%.", "Spin–orbit coupling, which is left out, narrows the band gap by 0.07 eV, and may move the onsets by as much."]}, "run_times": {"this_property": ["HSE06 single point with band energies (14 atoms, 80 k-points, bands at 9 k-points): 6.4 min on 16 vCPUs (Intel Xeon).", "r²SCAN single point with independent-particle optics (14 atoms, 72 k-points, 36-point k-mesh for the optics, 151 bands, k·p interpolation between the k-points): 1.9 min on 4 vCPUs (Intel Xeon).", "r²SCAN single point with independent-particle optics (14 atoms, 72 k-points, 1 k-point for the optics, 64 empty bands): 57 s on 4 vCPUs (Intel Xeon).", "Together these used 1.9 vCPU-hours."]}}